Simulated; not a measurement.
{"material": "amorphous SiO₂/largely crystalline HfO₂ with an oxide layer of 50% Ag and 50% Dy", "family": "dipole layers between amorphous silica and largely crystalline hafnia", "design": {"dopant": "Ag", "codopant": "Dy", "share": 50}, "added_cations_1e14_per_cm2": {"Ag": 3.63, "Dy": 3.63}, "method": "Learned potentials made this structure. NEP89 quenched the two films, and PET-MAD relaxed them, and then, with every mass set to 25 u, melted the middle of the stack at 5000 K, held it at 3200 K for 4.5 ps, cooled it to 1400 K in 9 ps and then to 100 K, and relaxed it. r²SCAN in our DFT code at 500 eV (PAW, Γ point, dipole correction) then relaxed it for up to 12 steps, towards 0.12 eV/Å. Atoms tagged 0 stayed where the potentials put them, and those tagged 2 moved as one body. The undoped stacks' and crystalline oxides' values were calculated beforehand in our DFT code, with the same PAW files. A threshold shift is the vacuum step of a blank, which is the same stack with a layer of HfO₂, less this stack's. The learned potential is poor for open 4f shells, so it melted Y in place of Dy, and only the DFT relaxation tells the two apart. There Dy is trivalent, with its 4f electrons held in the core, so their levels are left out of the gap.", "check_against_measurements": "This method missed its check: for six elements, differences between mean shifts were 0.32 V off, where 0.25 was allowed and predicting no change gives 0.44. That supports a large change's direction, and not its size. The other quantities are unchecked. No measured shift was compared for Ag. Measured with Dy alone, in other stacks: about −0.25 V from a 1 nm cap, of which an unknown share reached the interface (Van Elshocht et al., Journal of Vacuum Science and Technology B 27, 209, 2009).", "limits": "There is no silicon channel, gate metal or fixed charge, and the layer was put at the interface by hand. The potentials have no explicit long-range electrostatics. PET-MAD's energies favour large dipoles more than r²SCAN's do, so it probably exaggerates differences between layers. The slab's free faces can set its gap. The melt's height is fixed by an assumed volume for each oxide, which the added thickness mostly repeats.", "note": "This is one small glass. Its step scatters from glass to glass by 0.6 to 1.2 V, depending on the layer, so only the mean of many is a prediction. A state's shares are as our DFT code divides it among the atoms, and another division would give other shares.", "caution": "Some of these results are doubtful; see the notes after them.", "zero_of_the_shifts": "The blank only adds HfO₂ to HfO₂, which should shift nothing, yet its vacuum step lies 0.26 ± 0.05 V from that of the stack with no layer, for an unknown cause. So the zero of these shifts is unsure by about that much, and those from the blank were mostly more negative than the measured ones.", "threshold_shift_of_all_cells_V": {"mean": -0.834, "standard_error": 0.084, "cells": 120, "mean_from_the_stack_with_no_layer": -0.566}, "r2SCAN": {"vacuum_step_hafnia_less_silica_eV": -1.024, "slab_gap_eV": 2.736, "highest_filled_state_shares": {"O": 0.45, "Si": 0.01, "Hf": 0.02, "Dy": 0.01, "Ag": 0.52}, "lowest_empty_state_shares": {"O": 0.41, "Si": 0.02, "Hf": 0.1, "Dy": 0.02, "Ag": 0.44}, "threshold_shift_V": -0.56, "largest_force_left_eV_per_angstrom": 0.722, "dopants": {"Ag": {"effective_coordination_number": 2.9, "oxygen_bond_angstrom": 2.247, "share_of_its_oxygens_on_Si": 0.33, "share_of_its_oxygens_on_Hf": 0.67}, "Dy": {"effective_coordination_number": 6.08, "oxygen_bond_angstrom": 2.343, "share_of_its_oxygens_on_Si": 0.38, "share_of_its_oxygens_on_Hf": 0.62}}, "Si_O_Si_bridges": 45, "oxygens_on_one_Si": 6, "O_O_bonds": 0}, "structure_from_the_learned_potentials": {"cell_angstrom": [10.5, 10.5, 29.0], "elements": "O O Si O O O O Si O O O Si O O O Si O Si Si O O O O O O O Si O Si Si O O O Si O O Si O Si O Si O O O O Si O O Si O Si O O O O Si O O Si O O Si Si O O Si Si O Si Si O O O Hf O Hf O Hf Hf Hf Hf Hf O O O O O Hf O O O O O O O Hf O Hf O Hf O Hf O O Hf O Hf O Hf O O O Hf O O O O Hf O O O O O Hf O Hf Hf O O O Hf O Hf O O O O Hf O Hf O O O O O Dy Ag O Ag Dy O Ag Dy O Dy O O O Ag O", "tags": "0111011001111001111101001101100101010000011001100000110001111011000011011112221212222212111212112221222111221211112221221212112112111111222221211111111111111111", "positions_angstrom": [[8.967, 6.445, 8.354], [10.114, 0.952, 12.84], [2.237, 3.121, 11.906], [4.949, 6.738, 9.97], [9.405, 0.626, 8.24], [7.57, 0.959, 13.419], [9.142, 4.769, 10.407], [9.169, 3.607, 6.485], [5.308, 5.463, 5.526], [3.822, 3.364, 11.771], [8.149, 5.749, 12.568], [7.709, 7.22, 12.02], [3.526, 7.956, 11.866], [7.286, 8.563, 8.118], [1.901, 3.538, 7.767], [0.874, 0.507, 11.916], [8.535, 0.858, 10.788], [2.042, 4.35, 9.144], [9.51, 0.066, 9.732], [2.79, 9.504, 9.866], [4.008, 9.13, 7.607], [3.63, 4.699, 9.286], [6.119, 5.39, 7.959], [0.86, 5.498, 9.028], [6.363, 9.92, 10.79], [8.597, 3.093, 12.306], [3.455, 10.267, 8.602], [6.507, 4.302, 11.146], [3.018, 9.41, 11.459], [6.698, 5.622, 6.407], [3.082, 10.198, 5.445], [0.456, 0.386, 10.369], [2.336, 0.606, 7.778], [8.614, 1.463, 12.313], [7.866, 4.524, 6.06], [2.082, 1.522, 12.024], [9.377, 0.523, 6.613], [7.292, 7.122, 6.052], [1.704, 3.716, 6.164], [3.676, 7.601, 5.311], [1.979, 0.696, 6.184], [1.622, 9.593, 12.31], [6.085, 7.508, 12.223], [3.804, 6.419, 7.491], [4.608, 0.813, 9.125], [4.762, 5.24, 14.006], [5.83, 1.913, 11.399], [8.884, 2.026, 6.161], [8.414, 7.812, 9.028], [9.402, 3.874, 8.07], [4.685, 5.792, 8.682], [0.396, 0.261, 6.036], [1.618, 3.536, 10.46], [3.478, 4.778, 14.822], [2.661, 4.949, 5.602], [9.754, 5.168, 8.975], [0.123, 4.007, 5.803], [1.376, 3.654, 13.137], [5.414, 3.378, 11.991], [4.328, 5.695, 12.478], [7.838, 7.238, 10.428], [7.172, 8.71, 6.484], [8.09, 4.445, 11.574], [4.183, 10.491, 11.813], [8.358, 9.813, 6.115], [4.127, 9.036, 5.99], [3.829, 6.07, 5.908], [2.122, 2.226, 5.608], [4.719, 6.928, 11.553], [5.292, 0.566, 10.647], [5.762, 9.239, 5.818], [9.451, 8.95, 9.538], [9.393, 9.571, 17.792], [5.587, 3.268, 19.083], [5.32, 3.166, 17.14], [3.93, 9.406, 22.154], [0.428, 5.525, 23.634], [2.177, 1.569, 23.257], [0.285, 5.744, 17.276], [7.425, 4.162, 22.164], [5.507, 7.132, 19.845], [2.178, 6.822, 23.262], [9.168, 5.572, 21.682], [7.43, 7.97, 23.689], [9.166, 0.321, 21.671], [0.428, 7.968, 23.684], [4.019, 9.39, 20.089], [0.427, 4.159, 22.159], [7.551, 7.002, 19.874], [2.167, 1.725, 17.43], [5.487, 6.454, 14.776], [5.68, 8.292, 21.873], [3.524, 6.862, 19.94], [2.176, 5.571, 21.678], [4.473, 1.622, 19.598], [7.757, 5.686, 18.35], [7.425, 2.717, 23.686], [7.427, 9.408, 22.154], [9.174, 3.046, 21.87], [8.887, 2.537, 18.576], [9.177, 8.292, 21.87], [0.426, 9.407, 22.155], [7.422, 0.275, 23.628], [0.787, 4.073, 20.019], [5.609, 7.928, 16.195], [0.389, 8.981, 20.109], [9.173, 1.571, 23.256], [5.676, 3.045, 21.872], [2.231, 8.467, 19.486], [5.679, 5.574, 21.68], [7.248, 6.716, 16.765], [5.593, 8.309, 18.272], [0.249, 0.42, 17.302], [4.954, 0.132, 17.436], [3.929, 0.272, 23.627], [2.179, 3.042, 21.867], [0.428, 2.715, 23.679], [9.024, 8.519, 19.404], [5.675, 0.322, 21.668], [3.928, 7.966, 23.684], [7.36, 9.576, 20.029], [2.178, 8.292, 21.87], [2.026, 9.838, 18.105], [5.679, 6.821, 23.267], [1.474, 6.893, 18.507], [3.152, 10.422, 16.366], [5.675, 1.568, 23.257], [5.7, 5.436, 18.774], [3.764, 3.967, 19.962], [0.419, 0.274, 23.627], [5.625, 10.464, 19.3], [1.226, 0.032, 15.573], [2.3, 5.253, 19.495], [9.245, 4.359, 17.637], [4.145, 1.35, 15.309], [7.028, 1.571, 18.506], [7.424, 5.525, 23.644], [9.176, 6.822, 23.266], [3.924, 2.714, 23.686], [3.928, 4.158, 22.161], [2.174, 0.319, 21.674], [10.483, 1.489, 19.122], [3.927, 5.524, 23.636], [9.482, 6.831, 18.369], [9.334, 1.796, 16.723], [2.169, 1.921, 19.666], [0.104, 2.503, 14.78], [3.711, 8.58, 15.938], [0.96, 5.307, 14.246], [6.455, 9.677, 13.022], [6.364, 9.522, 15.279], [0.968, 8.531, 14.652], [3.314, 3.248, 16.256], [7.536, 3.851, 19.667], [6.187, 1.235, 16.111], [1.968, 4.583, 17.565], [5.651, 3.852, 13.567], [0.188, 6.668, 15.577], [8.517, 7.444, 15.032], [8.305, 8.4, 12.92]]}, "structure_after_r2SCAN": {"cell_angstrom": [10.5, 10.5, 29.0], "elements": "O O Si O O O O Si O O O Si O O O Si O Si Si O O O O O O O Si O Si Si O O O Si O O Si O Si O Si O O O O Si O O Si O Si O O O O Si O O Si O O Si Si O O Si Si O Si Si O O O Hf O Hf O Hf Hf Hf Hf Hf O O O O O Hf O O O O O O O Hf O Hf O Hf O Hf O O Hf O Hf O Hf O O O Hf O O O O Hf O O O O O Hf O Hf Hf O O O Hf O Hf O O O O Hf O Hf O O O O O Dy Ag O Ag Dy O Ag Dy O Dy O O O Ag O", "tags": "0111011001111001111101001101100101010000011001100000110001111011000011011112221212222212111212112221222111221211112221221212112112111111222221211111111111111111", "positions_angstrom": [[8.967, 6.445, 8.354], [10.517, 1.084, 12.709], [2.649, 2.924, 11.704], [5.02, 6.732, 9.949], [9.405, 0.626, 8.24], [7.982, 1.002, 13.506], [9.293, 4.766, 10.445], [9.169, 3.607, 6.485], [5.308, 5.463, 5.526], [4.168, 3.269, 11.344], [8.155, 5.78, 12.516], [7.747, 7.27, 11.958], [3.49, 7.729, 11.821], [7.286, 8.563, 8.118], [1.901, 3.538, 7.767], [1.119, 0.447, 11.706], [8.702, 0.923, 10.856], [2.041, 4.366, 9.15], [9.527, 0.049, 9.727], [2.844, 9.398, 9.816], [4.008, 9.13, 7.607], [3.617, 4.725, 9.263], [6.119, 5.39, 7.959], [0.86, 5.498, 9.028], [6.602, 9.873, 10.54], [8.921, 3.164, 12.415], [3.455, 10.267, 8.602], [6.785, 4.008, 11.137], [3.116, 9.217, 11.388], [6.698, 5.622, 6.407], [3.082, 10.198, 5.445], [0.532, 0.28, 10.235], [2.336, 0.606, 7.778], [8.961, 1.531, 12.352], [7.866, 4.524, 6.06], [2.423, 1.349, 11.489], [9.377, 0.523, 6.613], [7.292, 7.122, 6.052], [1.704, 3.716, 6.164], [3.676, 7.601, 5.311], [1.979, 0.696, 6.184], [1.758, 9.541, 12.217], [6.123, 7.638, 12.201], [3.804, 6.419, 7.491], [4.608, 0.813, 9.125], [5.154, 5.179, 13.906], [5.966, 1.582, 11.566], [8.884, 2.026, 6.161], [8.414, 7.812, 9.028], [9.402, 3.874, 8.07], [4.685, 5.792, 8.682], [0.396, 0.261, 6.036], [1.715, 3.643, 10.574], [3.926, 4.985, 14.901], [2.661, 4.949, 5.602], [9.754, 5.168, 8.975], [0.123, 4.007, 5.803], [2.32, 3.153, 13.27], [5.649, 3.142, 11.922], [4.656, 5.58, 12.392], [7.8, 7.163, 10.368], [7.172, 8.71, 6.484], [8.278, 4.428, 11.626], [4.404, 10.16, 11.684], [8.358, 9.813, 6.115], [4.127, 9.036, 5.99], [3.829, 6.07, 5.908], [2.122, 2.226, 5.608], [4.834, 6.901, 11.538], [5.426, 0.396, 10.531], [5.762, 9.239, 5.818], [9.444, 8.935, 9.552], [10.199, 9.122, 17.216], [6.352, 2.908, 18.527], [6.0, 2.783, 16.599], [4.693, 9.05, 21.594], [1.192, 5.169, 23.073], [2.94, 1.214, 22.697], [1.072, 5.352, 16.741], [8.189, 3.806, 21.604], [6.267, 6.673, 19.341], [2.942, 6.466, 22.702], [9.931, 5.216, 21.122], [8.193, 7.614, 23.128], [9.929, -0.034, 21.11], [1.191, 7.612, 23.124], [4.715, 9.108, 19.546], [1.191, 3.803, 21.599], [8.304, 6.658, 19.35], [3.08, 1.395, 16.826], [6.274, 6.141, 14.521], [6.444, 7.936, 21.313], [4.282, 6.515, 19.408], [2.94, 5.215, 21.118], [5.254, 1.291, 19.085], [8.569, 5.343, 17.827], [8.188, 2.361, 23.126], [8.19, 9.052, 21.594], [9.938, 2.69, 21.31], [9.701, 2.213, 18.146], [9.94, 7.936, 21.31], [1.19, 9.051, 21.595], [8.185, -0.081, 23.068], [1.514, 3.726, 19.48], [6.449, 7.674, 15.826], [1.16, 8.607, 19.544], [9.937, 1.216, 22.696], [6.439, 2.69, 21.312], [2.998, 8.118, 18.92], [6.442, 5.218, 21.12], [8.128, 6.547, 16.375], [6.276, 7.975, 17.848], [1.03, 0.022, 16.782], [5.74, -0.181, 16.948], [4.692, -0.084, 23.067], [2.942, 2.687, 21.307], [1.191, 2.359, 23.119], [9.796, 8.12, 18.873], [6.438, -0.033, 21.108], [4.691, 7.611, 23.124], [8.153, 9.237, 19.466], [2.941, 7.936, 21.31], [2.796, 9.47, 17.52], [6.442, 6.465, 22.706], [2.328, 6.533, 17.871], [4.019, 10.133, 15.819], [6.439, 1.212, 22.697], [6.495, 5.061, 18.204], [4.53, 3.632, 19.407], [1.183, -0.081, 23.066], [6.371, 10.106, 18.81], [2.052, -0.248, 15.044], [3.052, 4.896, 18.933], [9.997, 3.966, 17.09], [5.126, 0.842, 14.606], [7.806, 1.272, 18.024], [8.188, 5.169, 23.084], [9.94, 6.467, 22.706], [4.688, 2.359, 23.126], [4.691, 3.803, 21.6], [2.938, -0.036, 21.114], [11.333, 1.125, 18.544], [4.691, 5.169, 23.076], [10.345, 6.374, 17.992], [9.977, 1.365, 16.291], [3.008, 1.629, 19.054], [0.673, 2.411, 14.713], [4.596, 8.354, 15.217], [1.583, 4.986, 13.821], [6.596, 9.868, 12.92], [7.3, 9.268, 15.026], [1.659, 8.208, 14.64], [4.067, 2.863, 15.487], [8.311, 3.512, 19.185], [7.18, 0.959, 15.737], [2.668, 4.093, 17.086], [5.687, 3.591, 13.516], [0.748, 6.357, 15.102], [9.38, 7.923, 14.772], [8.442, 8.501, 12.663]]}, "notes_on_the_results": {"known_limit": "Where our DFT code holds a lanthanide's 4f shell in the core, it uses pslibrary's PAW files with an added f projector. That projector was set by agreement with VASP, so a repeat in VASP isn't wholly independent. "}, "run_times": ["melt and quench of 2 cells with the learned potential PET-MAD, 64 runs (160 atoms): 2,062 to 4,887 s each on 4 vCPUs (AMD EPYC, Intel Xeon).", "r²SCAN relaxation in our DFT code, 120 runs (160 atoms): 135 to 909 s each on 16 vCPUs (AMD EPYC, Intel Xeon).", "HSE06 single point in our DFT code, 3 runs (160 atoms): 547 to 818 s each on 16 vCPUs (AMD EPYC)."]}